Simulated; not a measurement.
{"formula": "NaBiS2", "space_group": "R-3m", "property": "spin–orbit splittings at the band edges", "method": {"name": "r²SCAN with spin–orbit coupling", "program": "dft", "known_error": "In our tests on 11 semiconductors with no atom heavier than tellurium, r²SCAN's split-off energies were typically 5% under the measured ones (in Carrier and Wei, arXiv:cond-mat/0403409), while its gaps are usually too narrow, and its spin splittings have had only one test against measurement (Sakano et al., arXiv:1205.3005)."}, "notes": ["The bands, and so the gap, were made self-consistent with spin–orbit coupling, with no atom moved.", "The crystal has an inversion, which with time reversal keeps every level twofold, so no band's spins are split.", "Coordinates of k are in the reciprocal axes of the conventional cell.", "The remaining notes are on the crystal's structure and ground state.", "Without spin–orbit coupling, the gap in r²SCAN of a compound of Pb, Bi or Po can be far wider than the real one, as it is in PbTe and Bi₂Te₃.", "With spin–orbit coupling a gap in r²SCAN is usually too narrow, so it needn't be nearer the real one than the gap without."], "caution": "The crystal's structure or ground state is in some doubt; see the notes after the results.", "structure": {"cell": {"a": 4.044, "c": 20.246}, "sites": [["Na", "3a", 0, 0, 0], ["Bi", "3b", 0, 0, 0.5], ["S", "6c", 0, 0, 0.2464]], "relaxed_in": "r²SCAN", "starting_structure": "a calculated one from the Materials Project"}, "values": {"r²SCAN_gap_without_the_coupling_eV": 1.82, "r²SCAN_gap_with_the_coupling_eV": 1.21, "valence_top_at": "near k = (0.17, 0.17, 0)", "conduction_bottom_at": "zone-boundary point k = (0, 0, 1.5)", "valence_spin_splitting_meV": 0, "valence_spin_splitting_coefficient_α_eV_Å": 0, "conduction_spin_splitting_meV": 0, "conduction_spin_splitting_coefficient_α_eV_Å": 0}, "measured": ["Measured on NaBiS2 (alloy, Fm-3m): band gap 1.4 eV (nanostructure, optical absorption)."], "ground_state": {"method": "r²SCAN", "program": "dft", "energy_above_hull_meV_per_atom": 0, "magnetic_order": "none"}, "notes_on_the_results": {"notes": ["Without the coupling, the conduction edge at the zone-boundary point k = (0, 0, 1.5) has three levels within 1.38 eV. With it, the second pair of levels there lies 1.78 eV higher than the first, and the third 2.66 eV higher. The closest fit to one threefold level has a split-off energy of 1.86 eV. That doesn't count as a value, since levels so far apart may be unrelated, and fit by chance.", "Without the coupling, the valence edge isn't a threefold level that lies clear of the other bands, so it gets no split-off energy.", "The remaining notes are on the crystal's structure and ground state.", "Learned potentials relaxed some other structures of this formula and put them higher, and DFT didn't calculate them, so one may still be lower."]}, "run_times": {"this_property": ["r²SCAN+SOC single point with band energies (4 atoms, 108 k-points, with a search for the band edges over many further k-points): 5 s on 16 vCPUs (AMD EPYC)."]}}